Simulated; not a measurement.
{"material": "amorphous SiO₂/largely crystalline HfO₂ with an oxide layer of 75% Tc and 25% Ba", "family": "dipole layers between amorphous silica and largely crystalline hafnia", "design": {"dopant": "Tc", "codopant": "Ba", "share": 25}, "added_cations_1e14_per_cm2": {"Ba": 1.81, "Tc": 5.44}, "method": "Learned potentials made this structure. NEP89 quenched the two films, and PET-MAD relaxed them, and then, with every mass set to 25 u, melted the middle of the stack at 5000 K, held it at 3200 K for 4.5 ps, cooled it to 1400 K in 9 ps and then to 100 K, and relaxed it. r²SCAN at 500 eV (PAW, Γ point, dipole correction) then relaxed it for up to 12 steps, towards 0.12 eV/Å. Atoms tagged 0 stayed where the potentials put them, and those tagged 2 moved as one body. The undoped stacks' and crystalline oxides' values were calculated beforehand in the DFT code, with the same PAW files. A threshold shift is the vacuum step of a blank, which is the same stack with a layer of HfO₂, less this stack's. In trials with Tc alone, no chain of bonds joined the silica to the hafnia in 8 of 11 cells. The shift of such a cell is that of two separate faces with the oxide between them, and not of a bonded gate stack.", "check_against_measurements": "This method missed its check: for six elements, differences between mean shifts were 0.32 V off, where 0.25 was allowed and predicting no change gives 0.44. That supports a large change's direction, and not its size. The other quantities are unchecked. No measured shift was compared for Ba. No measured shift was compared for Tc.", "limits": "There is no silicon channel, gate metal or fixed charge, and the layer was put at the interface by hand. The potentials have no explicit long-range electrostatics. PET-MAD's energies favour large dipoles more than r²SCAN's do, so it probably exaggerates differences between layers. The slab's free faces can set its gap. The melt's height is fixed by an assumed volume for each oxide, which the added thickness mostly repeats.", "note": "This is one small glass. Its step scatters from glass to glass by 0.6 to 1.2 V, depending on the layer, so only the mean of many is a prediction. A state's shares are as the DFT code divides it among the atoms, and another division would give other shares.", "zero_of_the_shifts": "The blank only adds HfO₂ to HfO₂, which should shift nothing, yet its vacuum step lies 0.26 ± 0.05 V from that of the stack with no layer, for an unknown cause. So the zero of these shifts is unsure by about that much, and those from the blank were mostly more negative than the measured ones.", "left_out_of_the_mean_because": "the gap was under 0.2 eV", "r2SCAN": {"vacuum_step_hafnia_less_silica_eV": -2.163, "slab_gap_eV": 0.028, "highest_filled_state_shares": {"O": 0.91, "Si": 0.04, "Hf": 0.0, "Tc": 0.04, "Ba": 0.0}, "lowest_empty_state_shares": {"O": 0.49, "Si": 0.0, "Hf": 0.02, "Tc": 0.48, "Ba": 0.0}, "threshold_shift_V": 0.545, "largest_force_left_eV_per_angstrom": 0.653, "dopants": {"Ba": {"effective_coordination_number": 4.63, "oxygen_bond_angstrom": 2.656, "share_of_its_oxygens_on_Si": 0.5, "share_of_its_oxygens_on_Hf": 0.1}, "Tc": {"effective_coordination_number": 3.89, "oxygen_bond_angstrom": 1.727, "share_of_its_oxygens_on_Si": 0.04, "share_of_its_oxygens_on_Hf": 0.5}}, "Si_O_Si_bridges": 45, "oxygens_on_one_Si": 6, "O_O_bonds": 0}, "structure_from_the_learned_potentials": {"cell_angstrom": [10.5, 10.5, 32.0], "elements": "O O O O Si O Si O O O O O Si O O Si Si Si O Si Si O O O Si O Si O O Si O O O Si O O O O O Si Si O O Si O O O O O Si Si O O O O O O Si Si O Si O O O Si Si O O Si O O Si O O Hf Hf O O O O O O O O O Hf Hf O Hf O Hf Hf Hf Hf O O Hf O Hf O O O O O O O O Hf Hf O Hf Hf Hf O O O Hf O O O O O O Hf O Hf O O O O O O Hf Hf O O O Hf O O O O Hf Hf O O O Tc O O O Tc O O O O O Tc O O O Tc O O Ba Ba Tc O O O O O O Tc O", "tags": "1011000011011110101110010000111011011111000100010111010000001110010100101121121211222112121112222122121112122222112222212112111112122121111222121111111111111111111111111111111", "positions_angstrom": [[10.456, 7.908, 12.465], [8.443, 6.073, 7.952], [5.329, 3.813, 11.014], [4.483, 10.205, 11.459], [9.724, 2.888, 8.433], [2.887, 0.908, 8.138], [4.263, 3.494, 7.105], [10.034, 6.24, 5.942], [1.071, 9.398, 10.025], [2.122, 9.654, 12.217], [4.219, 4.968, 6.439], [9.34, 6.316, 10.684], [3.689, 1.706, 9.294], [4.755, 6.524, 10.632], [0.741, 5.379, 12.345], [7.697, 0.242, 5.963], [2.745, 9.902, 10.711], [8.454, 5.959, 6.319], [8.052, 3.294, 11.864], [2.199, 6.088, 12.177], [4.87, 5.273, 11.647], [3.634, 6.554, 8.3], [2.22, 6.694, 6.136], [7.017, 1.06, 11.362], [1.938, 1.7, 7.051], [7.77, 4.581, 5.728], [6.352, 8.117, 6.222], [4.83, 7.526, 6.078], [7.443, 4.782, 9.868], [5.778, 0.236, 10.67], [9.606, 1.23, 12.193], [3.028, 2.708, 6.349], [8.924, 8.825, 9.148], [8.841, 5.442, 9.394], [8.655, 2.882, 7.246], [9.064, 2.021, 9.69], [6.361, 5.43, 12.35], [3.466, 5.091, 12.457], [2.695, 1.132, 10.519], [8.482, 1.798, 11.248], [7.491, 9.409, 8.606], [9.236, 10.458, 5.519], [0.541, 7.594, 8.037], [1.302, 8.589, 13.151], [6.641, 9.567, 5.49], [3.904, 3.24, 8.698], [10.012, 4.357, 9.068], [6.603, 9.573, 9.915], [6.643, 8.289, 7.805], [3.519, 7.158, 9.784], [6.911, 4.247, 11.3], [9.907, 6.639, 15.743], [7.672, 0.173, 7.597], [0.968, 9.409, 14.46], [0.144, 10.117, 7.804], [0.609, 8.67, 5.636], [5.844, 3.1, 6.934], [0.024, 8.908, 8.885], [0.727, 7.261, 6.436], [7.322, 1.73, 5.411], [9.936, 6.396, 12.195], [3.464, 8.756, 9.749], [2.235, 6.592, 10.631], [1.306, 0.767, 5.879], [0.179, 10.134, 6.174], [9.073, 5.579, 14.956], [0.671, 2.4, 7.852], [4.049, 1.281, 18.839], [3.73, 6.478, 6.703], [7.495, 7.1, 5.676], [5.194, 1.21, 9.489], [7.357, 3.101, 6.317], [10.388, 5.413, 22.921], [8.672, 2.258, 19.91], [7.422, 7.144, 26.161], [6.096, 3.462, 22.212], [1.223, 7.5, 18.333], [8.57, 1.894, 26.589], [6.021, 10.062, 20.292], [8.896, 3.646, 24.776], [1.837, 2.336, 15.525], [3.076, 3.731, 21.103], [3.32, 5.391, 26.587], [0.922, 3.642, 24.583], [0.883, 8.894, 26.542], [5.752, 0.117, 22.289], [4.196, 3.235, 19.484], [8.571, 8.892, 26.589], [1.399, 3.811, 22.429], [6.171, 3.646, 24.576], [6.283, 7.38, 22.528], [5.943, 1.024, 18.826], [3.93, 5.717, 21.263], [7.422, 3.644, 26.163], [3.326, 8.898, 26.586], [6.13, 8.896, 26.53], [4.762, 8.896, 25.056], [4.987, 1.921, 23.017], [10.014, 8.895, 25.067], [3.325, 1.895, 26.585], [1.125, 0.038, 21.096], [3.642, 3.644, 24.768], [8.382, 5.141, 19.156], [9.782, 3.96, 14.817], [5.336, 7.255, 20.736], [3.646, 7.145, 24.776], [7.757, 5.074, 15.825], [4.761, 1.896, 25.056], [7.425, 0.143, 26.162], [0.881, 1.896, 26.544], [10.013, 1.895, 25.068], [2.175, 3.643, 26.166], [6.258, 8.427, 19.104], [9.212, 0.106, 21.203], [8.894, 7.148, 24.771], [6.125, 5.395, 26.533], [2.175, 7.144, 26.167], [6.172, 7.143, 24.574], [0.924, 7.147, 24.582], [10.149, 8.619, 22.926], [3.645, 0.147, 24.769], [6.056, 6.522, 17.702], [5.698, 2.093, 20.628], [2.18, 0.144, 26.168], [9.662, 1.193, 15.444], [1.068, 7.175, 22.488], [10.127, 2.238, 22.688], [3.496, 5.626, 19.102], [10.371, 7.032, 20.833], [0.878, 5.399, 26.534], [2.438, 5.602, 22.674], [8.568, 5.397, 26.586], [4.759, 5.394, 25.058], [7.225, 4.619, 17.749], [6.129, 1.897, 26.53], [7.332, 9.126, 22.35], [5.445, 4.533, 20.526], [9.263, 5.213, 20.97], [8.004, 6.684, 21.811], [8.898, 0.144, 24.776], [0.924, 0.143, 24.587], [6.173, 0.144, 24.576], [8.944, 8.482, 21.297], [10.009, 5.398, 25.062], [5.427, 7.318, 14.945], [2.319, 7.291, 13.26], [4.93, 8.881, 22.986], [4.913, 6.414, 16.247], [8.487, 2.905, 17.228], [6.35, 9.883, 17.767], [7.337, 2.381, 14.748], [2.718, 1.766, 16.872], [2.533, 7.32, 20.741], [2.833, 3.251, 17.88], [4.17, 1.202, 16.212], [4.804, 4.79, 15.831], [3.926, 8.55, 18.714], [8.786, 2.637, 15.525], [1.75, 0.489, 17.476], [8.036, 3.822, 21.884], [5.944, 3.133, 18.176], [2.194, 0.126, 22.378], [8.895, 5.933, 13.369], [2.23, 8.975, 23.012], [10.262, 8.965, 16.491], [1.3, 1.566, 12.961], [8.871, 1.787, 21.524], [0.324, 3.989, 20.81], [2.124, 1.812, 22.936], [3.367, 6.971, 16.77], [7.408, 1.472, 22.473], [5.223, 5.421, 22.866], [3.71, 0.162, 21.566], [2.783, 7.288, 18.926], [8.151, 8.356, 19.428]]}, "structure_after_r2SCAN": {"cell_angstrom": [10.5, 10.5, 32.0], "elements": "O O O O Si O Si O O O O O Si O O Si Si Si O Si Si O O O Si O Si O O Si O O O Si O O O O O Si Si O O Si O O O O O Si Si O O O O O O Si Si O Si O O O Si Si O O Si O O Si O O Hf Hf O O O O O O O O O Hf Hf O Hf O Hf Hf Hf Hf O O Hf O Hf O O O O O O O O Hf Hf O Hf Hf Hf O O O Hf O O O O O O Hf O Hf O O O O O O Hf Hf O O O Hf O O O O Hf Hf O O O Tc O O O Tc O O O O O Tc O O O Tc O O Ba Ba Tc O O O O O O Tc O", "tags": "1011000011011110101110010000111011011111000100010111010000001110010100101121121211222112121112222122121112122222112222212112111112122121111222121111111111111111111111111111111", "positions_angstrom": [[10.614, 8.003, 12.454], [8.443, 6.073, 7.952], [5.466, 3.833, 10.935], [4.992, 10.532, 11.93], [9.724, 2.888, 8.433], [2.887, 0.908, 8.138], [4.263, 3.494, 7.105], [10.034, 6.24, 5.942], [0.997, 9.395, 10.049], [2.297, 9.596, 12.149], [4.219, 4.968, 6.439], [9.6, 6.519, 10.498], [3.778, 1.666, 9.278], [4.806, 6.527, 10.627], [0.778, 5.453, 12.29], [7.697, 0.242, 5.963], [2.483, 9.839, 10.554], [8.454, 5.959, 6.319], [8.172, 3.383, 11.885], [2.259, 6.088, 12.138], [4.906, 5.235, 11.603], [3.634, 6.554, 8.3], [2.22, 6.694, 6.136], [7.409, 1.056, 11.352], [1.938, 1.7, 7.051], [7.77, 4.581, 5.728], [6.352, 8.117, 6.222], [4.83, 7.526, 6.078], [7.56, 5.017, 10.025], [6.054, 0.358, 10.801], [9.946, 1.548, 12.297], [3.028, 2.708, 6.349], [8.932, 8.84, 9.152], [8.938, 5.528, 9.38], [8.655, 2.882, 7.246], [9.212, 2.025, 9.72], [6.316, 5.4, 12.441], [3.466, 5.008, 12.338], [2.833, 0.976, 10.516], [8.769, 1.934, 11.31], [7.491, 9.409, 8.606], [9.236, 10.458, 5.519], [0.541, 7.594, 8.037], [1.49, 8.585, 13.16], [6.641, 9.567, 5.49], [3.904, 3.24, 8.698], [10.012, 4.357, 9.068], [6.622, 9.618, 9.924], [6.643, 8.289, 7.805], [3.592, 7.193, 9.778], [7.008, 4.324, 11.361], [10.042, 6.594, 15.406], [7.672, 0.173, 7.597], [1.224, 9.476, 14.435], [0.144, 10.117, 7.804], [0.609, 8.67, 5.636], [5.844, 3.1, 6.934], [0.024, 8.908, 8.885], [0.727, 7.261, 6.436], [7.322, 1.73, 5.411], [10.049, 6.535, 12.05], [3.544, 8.829, 9.83], [2.287, 6.681, 10.621], [1.306, 0.767, 5.879], [0.179, 10.134, 6.174], [9.076, 5.644, 14.621], [0.671, 2.4, 7.852], [4.372, 1.457, 18.197], [3.73, 6.478, 6.703], [7.495, 7.1, 5.676], [5.28, 1.25, 9.622], [7.357, 3.101, 6.317], [10.892, 5.771, 22.237], [9.414, 2.739, 19.277], [7.918, 7.491, 25.454], [6.551, 3.778, 21.448], [1.633, 8.088, 17.695], [9.066, 2.241, 25.882], [6.444, 10.348, 19.577], [9.392, 3.992, 24.069], [1.18, 2.626, 15.618], [3.671, 4.053, 20.551], [3.816, 5.738, 25.88], [1.418, 3.988, 23.876], [1.379, 9.24, 25.835], [6.218, 0.453, 21.564], [4.524, 3.39, 18.84], [9.067, 9.239, 25.882], [1.946, 4.187, 21.776], [6.667, 3.993, 23.87], [6.774, 7.71, 21.836], [6.265, 1.246, 18.082], [4.422, 6.062, 20.483], [7.918, 3.991, 25.456], [3.822, 9.245, 25.879], [6.626, 9.242, 25.824], [5.258, 9.243, 24.349], [5.476, 2.269, 22.31], [10.51, 9.242, 24.36], [3.821, 2.242, 25.878], [1.558, 0.392, 20.547], [4.137, 3.991, 24.061], [8.772, 5.411, 18.566], [9.655, 4.017, 14.422], [5.828, 7.562, 20.041], [4.142, 7.492, 24.069], [7.715, 5.323, 15.484], [5.257, 2.243, 24.349], [7.921, 0.49, 25.456], [1.377, 2.243, 25.837], [10.509, 2.242, 24.361], [2.671, 3.99, 25.459], [6.684, 8.698, 18.422], [9.604, 0.46, 20.426], [9.39, 7.494, 24.064], [6.621, 5.742, 25.826], [2.671, 7.491, 25.46], [6.668, 7.49, 23.868], [1.42, 7.494, 23.875], [10.631, 8.983, 22.206], [4.141, 0.494, 24.062], [6.328, 6.843, 17.151], [6.172, 2.359, 19.908], [2.676, 0.491, 25.461], [9.577, 1.1, 15.145], [1.56, 7.545, 21.795], [10.629, 2.524, 22.014], [3.802, 6.079, 18.392], [10.86, 7.371, 20.13], [1.373, 5.746, 25.828], [2.955, 5.993, 21.938], [9.064, 5.744, 25.879], [5.255, 5.741, 24.351], [7.357, 4.879, 17.404], [6.625, 2.244, 25.823], [7.804, 9.461, 21.613], [5.909, 4.844, 19.606], [9.786, 5.536, 20.295], [8.509, 7.019, 21.14], [9.394, 0.491, 24.07], [1.42, 0.49, 23.88], [6.669, 0.49, 23.87], [9.421, 8.806, 20.588], [10.505, 5.744, 24.355], [5.836, 7.573, 14.312], [2.457, 7.252, 13.257], [5.419, 9.213, 22.276], [5.236, 6.756, 15.624], [8.529, 3.027, 16.796], [6.762, 10.12, 17.036], [7.291, 2.373, 14.451], [2.385, 2.027, 16.663], [3.014, 7.788, 20.097], [2.89, 3.483, 17.593], [3.528, 1.425, 15.568], [4.887, 5.169, 15.246], [4.387, 8.98, 18.075], [8.794, 2.6, 15.123], [1.635, 0.792, 17.58], [8.515, 4.121, 21.189], [6.08, 3.312, 17.442], [2.657, 0.476, 21.8], [8.864, 6.101, 13.069], [2.734, 9.305, 22.392], [10.012, 8.954, 16.122], [1.778, 1.513, 13.109], [9.372, 2.131, 20.842], [0.908, 4.386, 20.151], [2.63, 2.184, 22.309], [3.781, 7.525, 16.109], [7.876, 1.827, 21.755], [5.731, 5.732, 22.083], [4.152, 0.514, 20.936], [3.176, 7.779, 18.285], [8.602, 8.637, 18.711]]}, "run_times": ["melt and quench of 2 cells with the learned potential PET-MAD, 64 runs (175 atoms): 2,248 to 10,662 s each on 4 vCPUs (AMD EPYC, Intel Xeon).", "r²SCAN relaxation, 127 runs (175 atoms): 218 to 2,602 s each on 16 vCPUs (AMD EPYC, Intel Xeon).", "HSE06 single point, 2 runs (175 atoms): 895 to 1,028 s each on 16 vCPUs (AMD EPYC)."]}